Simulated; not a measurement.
{"formula": "Ti2PdP2", "space_group": "P6_3/mmc", "property": "relaxed structure and formation energy", "method": {"name": "r²SCAN", "program": "dft", "known_error": "On compounds other than oxides and halides in our tests, it missed measured formation enthalpies by 0.06 eV per atom and volumes by 1.6% on average. Its competing phases and elements may have used any of our builds. Put on one zero, their energies agreed within 0.13 meV per atom in nine of ten, but about one magnetic run in fifty ended in another state."}, "notes": ["The hull is built from a list of measured and predicted phases of these elements, in the same method. Most of those were relaxed by a learned potential and then loosely by DFT, which in a few left the potential's cell as it was.", "In our tests the cohesive energies of 22 transition metals missed by 0.4 eV per atom on average, and a compound carries its elements' errors in proportion.", "The states at the Fermi level are averaged over about 0.1 eV.", "A label such as P1 counts that element's sites, in the structure's order.", "Our list of phases has no other structure of this formula, so none was compared."], "structure": {"cell": {"a": 3.844, "c": 12.057}, "sites": [["Ti", "4f", "1/3", "2/3", 0.6001], ["Pd", "2b", 0, 0, 0.25], ["P", "2a", 0, 0, 0], ["P", "2c", "1/3", "2/3", 0.25]], "relaxed_in": "r²SCAN", "before_relaxation": {"source": "a guess, made by putting other elements into a known structure and scaling its cell", "space_group": "P6_3/mmc", "cell": {"a": 3.703, "c": 12.755}, "sites": [["Ti", "4f", "1/3", "2/3", 0.611], ["Pd", "2b", 0, 0, 0.25], ["P", "2a", 0, 0, 0], ["P", "2c", "1/3", "2/3", 0.25]]}}, "values": {"formation_energy_eV_per_atom": -0.948, "energy_above_hull_meV_per_atom": 172, "cohesive_energy_eV_per_atom": 5.0, "band_gap_eV": 0.0, "states_at_fermi_level_per_eV_per_atom": 0.3, "unenhanced_sommerfeld_coefficient_mJ_per_K2_per_mol_of_atoms": 0.71, "density_g_per_cm3": 5.69, "volume_Å3_per_atom": 15.43, "magnetic_order": "none", "dimensions_of_bonding": 3, "is_polar": false, "nearest_neighbours_Å": {"Pd–P": 2.22, "Ti–P": 2.53}, "neighbours": {"Ti": "6 P (3 at 2.53 and 3 at 2.86 Å), 3 Pd at 2.86 Å and 3 Ti at 3.28 Å [TiP₆ octahedron, uneven bonds, angles 84 to 99°]", "Pd": "5 P (3 at 2.22 and 2 at 3.01 Å) and 6 Ti at 2.86 Å [PdP₃ trigonal plane]", "P1": "6 Ti at 2.53 Å and 2 Pd at 3.01 Å", "P2": "3 Pd at 2.22 Å and 6 Ti at 2.86 Å"}, "shortest_distances_of_other_pairs_Å": {"Pd–Pd": 3.84}, "lowest_mixture_of_other_formulas": [{"formula": "TiP", "space_group": "P6_3/mmc", "share_of_atoms": 0.733, "formation_energy_eV_per_atom": -1.314, "structure_is_from": "the Materials Project"}, {"formula": "Pd3P", "space_group": "Pnma", "share_of_atoms": 0.133, "formation_energy_eV_per_atom": -0.509, "structure_is_from": "the Materials Project"}, {"formula": "TiPd3", "space_group": "P6_3/mmc", "share_of_atoms": 0.133, "formation_energy_eV_per_atom": -0.658, "structure_is_from": "the Materials Project"}], "energy_above_that_mixture_meV_per_atom": 172}, "notes_on_the_results": {"notes": ["DFT reaches this structure both by itself and after a learned potential has taken the relaxation's first steps. No distortion of lower symmetry was looked for, except any that an order of spins or orbitals brings, so the crystal may be unstable against one.", "Through its 6 P, Ti shares faces with 1 Ti and 3 Pd, edges with 9 Ti, and corners with 9 Ti (Ti–P–Ti 134 to 180°) and 6 Pd. Through its 5 P, Pd shares faces with 6 Ti, and corners with 12 Ti and 8 Pd (Pd–P–Pd 120 to 180°).", "The formation energy is relative to ω-Ti (lower in r²SCAN than its usual form), fcc Pd (ferromagnetic in r²SCAN, unlike the real metal; the moments lower that metal by about 10 meV per Pd atom) and black P (measured enthalpies usually start from red P or else from white P, which lies higher).", "No lower state came from starting with parallel spins."]}, "run_times": {"relaxation_and_ground_state": ["The learned potential PET-MAD, first guess at the structure, which DFT may not use (10 atoms): 11 s on 4 vCPUs (AMD EPYC).", "r²SCAN single point, 6 runs (10 atoms): from 7 s (72 k-points, spin-polarised) to 14 s (676 k-points) on 4 vCPUs (AMD EPYC), summing to 57 s.", "r²SCAN relaxation (10 atoms, 400 k-points, 5 steps): 9 s on 16 vCPUs (AMD EPYC).", "r²SCAN relaxation (10 atoms, 192 k-points, 5 steps): 9 s on 4 vCPUs (AMD EPYC).", "r²SCAN single point with band energies (10 atoms, 400 k-points, bands at 152 k-points): 8 s on 16 vCPUs (AMD EPYC).", "Together these used 9.7 vCPU-minutes."]}}